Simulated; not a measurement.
{"formula": "Ca3Mo2O7", "space_group": "Cc", "property": "electronic permittivity and Born charges", "method": {"name": "HSE06 perturbation theory, with the ions held, on the structure from r²SCAN+U (U = 2.7 eV on Mo), in its magnetic order", "program": "dft", "known_error": "In our tests of HSE06 on 15 magnetic insulators, beside four in which it gave no value or didn't finish, the electronic permittivity was typically 6% from the measured one, and no crystal's mean error was much over 10%, except in two compounds of Eu, whose values were 20 and 51% too high, but no tested crystal had a moment on a 4d or 5d metal."}, "notes": ["The indices and the reflectance, at normal incidence, hold well below the gap and above the vibrations, and the polarisability is by Clausius and Mossotti's relation. A single permittivity is a mean over directions, and the single index and the reflectance follow from the mean electronic permittivity. The principal indices are listed lowest first, and the birefringence is their spread.", "Tensors have x along a and y in the plane of a and b, and a Born tensor is that of the atom at its site's listed position, with a row for each direction of the field. An element's sites are numbered in the structure's order.", "The structure's stability wasn't tested in HSE06.", "The remaining notes are on the crystal's structure and ground state.", "The gap in r²SCAN+U may be too narrow, but a U on Mo or W can also open a gap in a crystal that is really a metal.", "r²SCAN+U can choose the wrong magnetic order, or give one to a crystal that really has none.", "With a U, an order of the d orbitals can distort a crystal far more than it really does."], "caution": "Some of these results are doubtful; see the notes after them.", "values": {"electronic_permittivity": 5.27, "refractive_index": 2.3, "principal_refractive_indices": [2.267, 2.283, 2.339], "birefringence": 0.073, "reflectance_below_the_gap": 0.155, "electronic_polarisability_Å3_per_formula_unit": 21.4, "electronic_permittivity_tensor": [[5.47, 0, 0.02], [0, 5.14, 0], [0.02, 0, 5.21]], "born_charges_e": [{"site": "Ca1", "mean": 2.15, "tensor": [[1.44, -0.03, -0.03], [0, 2.52, 0.14], [0.04, 0.2, 2.49]]}, {"site": "Ca2", "mean": 2.68, "tensor": [[3.37, 0.31, 0.24], [-0.05, 2.38, 0.09], [0.04, 0.06, 2.31]]}, {"site": "Ca3", "mean": 2.7, "tensor": [[3.34, 0.31, -0.26], [-0.05, 2.4, 0.04], [0.01, -0.18, 2.37]]}, {"site": "Mo1", "mean": 5.16, "tensor": [[4.9, -0.59, 0.08], [0.24, 5.69, 0.52], [0.49, 1.32, 4.89]]}, {"site": "Mo2", "mean": 5.11, "tensor": [[4.81, -0.43, -0.35], [0.26, 4.81, 1.36], [0.41, 0.54, 5.71]]}, {"site": "O1", "mean": -2.46, "tensor": [[-1.27, -0.24, 0.05], [0.15, -3.16, 1.43], [-0.1, 1.55, -2.95]]}, {"site": "O2", "mean": -2.6, "tensor": [[-1.49, 0.14, 0.01], [0.18, -3.26, 1.46], [-0.07, 1.61, -3.05]]}, {"site": "O3", "mean": -2.83, "tensor": [[-4.85, 0.39, -0.02], [0.31, -1.95, -0.17], [-0.03, -0.24, -1.69]]}, {"site": "O4", "mean": -2.81, "tensor": [[-4.81, 0.34, 0.24], [0.36, -1.83, -0.14], [0, -0.05, -1.78]]}, {"site": "O5", "mean": -2.63, "tensor": [[-1.51, 0.02, -0.36], [-0.18, -2.94, -1.63], [-0.37, -1.48, -3.43]]}, {"site": "O6", "mean": -2.49, "tensor": [[-1.23, 0.01, 0.08], [-0.2, -2.89, -1.62], [-0.32, -1.43, -3.34]]}, {"site": "O7", "mean": -1.99, "tensor": [[-2.7, -0.03, 0.34], [0.05, -1.75, -0.02], [-0.09, 0.12, -1.51]]}]}, "structure": {"cell": {"a": 19.339, "b": 5.528, "c": 5.706, "beta": 90.16}, "sites": [["Ca", "4a", 0, 0.2342, 0], ["Ca", "4a", 0.1889, 0.2415, 0.8916], ["Ca", "4a", 0.3114, 0.2576, 0.3885], ["Mo", "4a", 0.1005, 0.2522, 0.4461], ["Mo", "4a", 0.3992, 0.2481, 0.9427], ["O", "4a", 0.0812, 0.0447, 0.7514], ["O", "4a", 0.1186, 0.4552, 0.1451], ["O", "4a", 0.1999, 0.164, 0.4788], ["O", "4a", 0.3001, 0.3379, 0.9808], ["O", "4a", 0.38, 0.0535, 0.6549], ["O", "4a", 0.4205, 0.4451, 0.2356], ["O", "4a", 0.4997, 0.1581, 0.9169]], "relaxed_in": "r²SCAN+U (U = 2.7 eV on Mo)", "starting_structure": "a calculated one from the Materials Project"}, "ground_state": {"method": "r²SCAN+U", "program": "dft", "energy_above_hull_meV_per_atom": 10, "magnetic_order": "antiferromagnetic"}, "notes_on_the_results": {"notes": ["Where the gap without exact exchange is narrow or closed, as it is here, HSE06's electronic permittivity can be far off.", "The remaining notes are on the crystal's structure and ground state.", "The crystal's relaxation began in space group Cmc2_1 with 24 atoms in the primitive cell, and didn't keep that symmetry."]}, "run_times": {"this_property": ["HSE06 single point (24 atoms, 32 k-points, spin-polarised): 14 min on 16 vCPUs (AMD EPYC).", "HSE06 DFPT permittivity and Born charges with their ground state (24 atoms, 32 k-points, spin-polarised): 81 min on 32 vCPUs (AMD EPYC).", "Together these used 47 vCPU-hours."]}}